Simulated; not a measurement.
{"formula": "Ni4Al3Ge", "space_group": "R3", "property": "relaxed structure and formation energy", "method": {"name": "r²SCAN", "program": "dft", "known_error": "On alloys and other crystals with few anions or none in our tests, it missed measured formation enthalpies by 0.05 eV per atom and volumes by 1.5% on average. Its competing phases and elements may have used any of our builds. Put on one zero, their energies agreed within 0.13 meV per atom in nine of ten, but about one magnetic run in fifty ended in another state."}, "notes": ["A learned potential took the relaxation's first steps, and DFT finished it. No distortion of lower symmetry was looked for, except any that an order of spins or orbitals brings, so the crystal may be unstable against one.", "The hull is built from a list of measured and predicted phases of these elements, in the same method. Most of those were relaxed by a learned potential and then loosely by DFT, which in a few left the potential's cell as it was.", "In our tests the cohesive energies of 22 transition metals missed by 0.4 eV per atom on average, and a compound carries its elements' errors in proportion.", "The states at the Fermi level are averaged over about 0.1 eV.", "A label such as Ni1 counts that element's sites, in the structure's order.", "The formation energy is relative to ferromagnetic fcc Ni, fcc Al and diamond Ge.", "Our list of phases has no other structure of this formula, so none was compared."], "values": {"formation_energy_eV_per_atom": -0.544, "energy_above_hull_meV_per_atom": 29, "cohesive_energy_eV_per_atom": 4.7, "band_gap_eV": 0.0, "states_at_fermi_level_per_eV_per_atom": 0.24, "unenhanced_sommerfeld_coefficient_mJ_per_K2_per_mol_of_atoms": 0.57, "density_g_per_cm3": 6.69, "volume_Å3_per_atom": 12.06, "magnetic_order": "none", "dimensions_of_bonding": 3, "is_polar": true, "nearest_neighbours_Å": {"Ni–Ge": 2.35, "Ni–Al": 2.41}, "neighbours": {"Ni1": "1 Ge at 2.35 Å, 6 Al (3 at 2.45 and 3 at 2.49 Å) and 6 Ni (3 at 2.80 and 3 at 2.86 Å)", "Ni2": "2 Ge at 2.40 and 2.52 Å, 5 Al at 2.41 to 2.52 Å and 6 Ni (1 at 2.80, 4 at 2.81 and 1 at 2.86 Å)", "Al": "7 Ni at 2.41 to 2.52 Å, 4 Al (2 at 2.80 and 2 at 2.83 Å) and 2 Ge at 2.84 and 2.87 Å", "Ge": "7 Ni (1 at 2.35, 3 at 2.40 and 3 at 2.52 Å) and 6 Al (3 at 2.84 and 3 at 2.87 Å)"}, "lowest_mixture_of_other_formulas": [{"formula": "NiAl", "space_group": "Pm-3m", "share_of_atoms": 0.75, "formation_energy_eV_per_atom": -0.676, "structure_is_from": "the Materials Project"}, {"formula": "NiGe", "space_group": "Pnma", "share_of_atoms": 0.25, "formation_energy_eV_per_atom": -0.263, "structure_is_from": "the Materials Project"}], "energy_above_that_mixture_meV_per_atom": 29}, "structure": {"cell": {"a": 6.516, "c": 7.869}, "sites": [["Ni", "3a", 0, 0, 0], ["Ni", "9b", 0.0299, 0.2629, 0.4772], ["Al", "9b", 0.1086, 0.7078, 0.9073], ["Ge", "3a", 0, 0, 0.7018]], "relaxed_in": "r²SCAN", "before_relaxation": {"source": "a calculated one, made by putting other elements into a structure from the Materials Project or the Crystallography Open Database and relaxing it with the learned potential PET-OMat", "space_group": "R3", "cell": {"a": 6.599, "c": 7.891}, "sites": [["Ni", "3a", 0, 0, 0], ["Ni", "9b", 0.0278, 0.264, 0.4774], ["Al", "9b", 0.1075, 0.7071, 0.9076], ["Ge", "3a", 0, 0, 0.7014]]}}, "notes_on_the_results": {"notes": ["No lower state came from starting with parallel spins."]}, "run_times": {"relaxation_and_ground_state": ["The learned potential PET-OMat, first guess at the structure, which DFT may not use (8 atoms): 10 s on 4 vCPUs (AMD EPYC).", "r²SCAN single point, 5 runs (8 atoms): from 7 s (432 k-points, light settings) to 23 s (108 k-points, spin-polarised) on 4 vCPUs, summing to 67 s.", "r²SCAN relaxation (8 atoms, 432 k-points, 5 steps): 15 s on 4 vCPUs (AMD EPYC).", "r²SCAN single point with band energies (8 atoms, 432 k-points, bands at 342 k-points): 21 s on 4 vCPUs (Intel Xeon 6975P-C).", "Together these used 7.5 vCPU-minutes."]}}